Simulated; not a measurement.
{"material": "amorphous SiO₂/largely crystalline HfO₂ with an oxide layer of 50% Be and 50% P", "family": "dipole layers between amorphous silica and largely crystalline hafnia", "design": {"dopant": "Be", "codopant": "P", "share": 50}, "added_cations_1e14_per_cm2": {"Be": 3.63, "P": 3.63}, "method": "Learned potentials made this structure. NEP89 quenched the two films, and PET-MAD relaxed them, and then, with every mass set to 25 u, melted the middle of the stack at 5000 K, held it at 3200 K for 4.5 ps, cooled it to 1400 K in 9 ps and then to 100 K, and relaxed it. r²SCAN at 500 eV (PAW, Γ point, dipole correction) then relaxed it for up to 12 steps, towards 0.12 eV/Å. Atoms tagged 0 stayed where the potentials put them, and those tagged 2 moved as one body. The undoped stacks' and crystalline oxides' values were calculated beforehand in the DFT code, with the same PAW files. A threshold shift is the vacuum step of a blank, which is the same stack with a layer of HfO₂, less this stack's. In trials with P alone, no chain of bonds joined the silica to the hafnia in 3 of 16 cells. The shift of such a cell is that of two separate faces with the oxide between them, and not of a bonded gate stack.", "check_against_measurements": "This method missed its check: for six elements, differences between mean shifts were 0.32 V off, where 0.25 was allowed and predicting no change gives 0.44. That supports a large change's direction, and not its size. The other quantities are unchecked. No measured shift was compared for Be. No measured shift was compared for P.", "limits": "There is no silicon channel, gate metal or fixed charge, and the layer was put at the interface by hand. The potentials have no explicit long-range electrostatics. PET-MAD's energies favour large dipoles more than r²SCAN's do, so it probably exaggerates differences between layers. The slab's free faces can set its gap. The melt's height is fixed by an assumed volume for each oxide, which the added thickness mostly repeats.", "note": "This is one small glass. Its step scatters from glass to glass by 0.6 to 1.2 V, depending on the layer, so only the mean of many is a prediction. A state's shares are as the DFT code divides it among the atoms, and another division would give other shares.", "zero_of_the_shifts": "The blank only adds HfO₂ to HfO₂, which should shift nothing, yet its vacuum step lies 0.26 ± 0.05 V from that of the stack with no layer, for an unknown cause. So the zero of these shifts is unsure by about that much, and those from the blank were mostly more negative than the measured ones. This layer's mean shift is negative from the blank and positive from the stack with no layer, so the calculation doesn't show which way it moves a threshold.", "threshold_shift_of_all_cells_V": {"mean": -0.254, "standard_error": 0.106, "cells": 126, "mean_from_the_stack_with_no_layer": 0.026}, "r2SCAN": {"vacuum_step_hafnia_less_silica_eV": -0.259, "slab_gap_eV": 3.977, "highest_filled_state_shares": {"O": 0.94, "Si": 0.01, "Hf": 0.05, "P": 0.0, "Be": 0.0}, "lowest_empty_state_shares": {"O": 0.41, "Si": 0.0, "Hf": 0.58, "P": 0.0, "Be": 0.0}, "threshold_shift_V": -1.368, "largest_force_left_eV_per_angstrom": 0.111, "dopants": {"Be": {"effective_coordination_number": 2.78, "oxygen_bond_angstrom": 1.523, "share_of_its_oxygens_on_Si": 0.45, "share_of_its_oxygens_on_Hf": 0.18}, "P": {"effective_coordination_number": 3.98, "oxygen_bond_angstrom": 1.535, "share_of_its_oxygens_on_Si": 0.19, "share_of_its_oxygens_on_Hf": 0.56}}, "Si_O_Si_bridges": 42, "oxygens_on_one_Si": 13, "O_O_bonds": 0}, "structure_from_the_learned_potentials": {"cell_angstrom": [10.5, 10.5, 29.0], "elements": "O O O Si O Si Si Si O O O O O O Si O Si Si O O O O O O Si O Si O O Si Si Si O Si O O O Si Si O O O O O O O O Si O O O Si O Si O O O O O O Si O Si O Si O Si O Si O Si O O O O O O O Hf O O O O O O Hf Hf Hf O Hf O Hf O O Hf O O O O O O O O O O Hf O O Hf O O O O Hf O Hf Hf O O O O Hf O Hf O O Hf O O O Hf Hf O O Hf Hf Hf Hf O Hf Hf O O Hf P O O Be O Be O O O O O O P O Be O O O Be P P O", "tags": "1010001111111110011110001100010101011111001110111010111000000010011100001121121121221222111112221212112112221122111122222121122111112122222122211111111111111111111111", "positions_angstrom": [[7.741, 6.229, 9.975], [4.009, 0.845, 5.753], [3.691, 0.246, 12.745], [4.506, 9.771, 5.868], [3.148, 3.468, 6.22], [2.521, 4.906, 6.817], [3.651, 5.075, 9.766], [9.233, 2.833, 9.327], [4.645, 8.551, 11.676], [10.1, 4.252, 12.706], [0.196, 6.177, 14.464], [0.204, 0.034, 11.172], [2.942, 6.203, 10.659], [8.815, 6.483, 12.421], [5.015, 1.119, 12.286], [4.399, 2.02, 8.113], [7.486, 9.611, 6.059], [3.722, 2.09, 9.705], [1.566, 9.599, 18.407], [2.416, 1.18, 10.144], [7.117, 8.172, 11.53], [7.993, 0.663, 5.918], [10.472, 0.589, 6.302], [8.596, 8.468, 5.645], [6.028, 9.28, 11.295], [6.69, 4.993, 8.082], [9.773, 7.464, 6.201], [3.448, 8.718, 5.157], [9.188, 4.302, 8.33], [3.55, 9.125, 12.695], [3.411, 1.947, 6.815], [10.22, 5.849, 12.967], [0.634, 7.739, 5.311], [0.974, 1.398, 10.912], [2.069, 1.305, 7.474], [2.191, 8.464, 12.162], [1.898, 3.896, 13.941], [8.317, 7.232, 11.106], [0.596, 3.19, 13.403], [7.942, 3.319, 10.092], [2.666, 6.396, 6.109], [0.243, 10.16, 8.698], [9.411, 8.374, 10.414], [3.199, 3.572, 10.108], [1.07, 2.048, 12.389], [9.349, 5.873, 6.128], [5.93, 9.823, 9.781], [1.84, 7.264, 11.106], [1.357, 7.958, 9.728], [8.902, 1.745, 8.196], [4.855, 1.732, 10.81], [9.834, 4.478, 6.842], [5.2, 5.288, 10.17], [1.788, 2.984, 20.02], [0.122, 2.485, 10.017], [1.863, 9.152, 6.997], [10.144, 7.732, 7.778], [6.03, 9.548, 5.286], [9.42, 3.087, 6.036], [0.948, 4.583, 6.99], [9.185, 1.55, 6.596], [3.348, 5.159, 8.174], [6.265, 6.016, 9.208], [7.209, 9.273, 7.622], [2.166, 7.961, 5.882], [10.174, 2.628, 14.694], [0.02, 8.585, 9.114], [9.224, 2.501, 17.055], [1.078, 0.036, 7.358], [4.611, 9.432, 7.465], [5.838, 8.989, 8.42], [5.655, 7.423, 8.808], [6.121, 3.684, 15.317], [3.193, 5.068, 15.851], [1.719, 4.376, 23.791], [5.014, 2.966, 17.798], [3.095, 10.124, 15.925], [4.158, 0.866, 23.841], [9.159, 2.534, 19.117], [0.713, 4.447, 20.292], [1.754, 2.629, 21.834], [8.28, 8.462, 19.279], [1.718, 0.875, 23.787], [6.971, 7.87, 23.792], [0.563, 0.499, 20.341], [5.596, 4.37, 22.318], [0.347, 4.372, 22.316], [8.264, 6.119, 23.416], [0.277, 7.847, 20.191], [6.61, 9.76, 19.337], [2.901, 1.552, 19.845], [4.217, 7.552, 18.608], [9.805, 9.631, 17.409], [4.161, 4.368, 23.842], [5.595, 0.868, 22.319], [9.408, 0.871, 23.843], [6.251, 0.066, 12.243], [1.756, 9.62, 21.834], [10.486, 9.874, 14.812], [9.411, 4.37, 23.841], [8.037, 0.014, 14.94], [2.936, 7.781, 20.107], [9.727, 2.623, 22.026], [3.912, 2.669, 15.321], [5.692, 4.327, 20.262], [8.262, 9.618, 23.417], [9.732, 9.624, 22.028], [4.479, 2.618, 22.028], [8.582, 7.87, 17.241], [6.93, 9.632, 17.329], [7.006, 6.121, 21.832], [9.73, 6.121, 22.022], [4.437, 9.58, 18.913], [4.894, 4.553, 16.741], [5.687, 0.956, 20.184], [1.197, 6.051, 16.227], [8.261, 2.62, 23.418], [4.48, 9.617, 22.025], [7.007, 9.615, 21.835], [6.97, 4.372, 23.788], [1.72, 7.869, 23.785], [1.06, 10.106, 16.489], [1.757, 6.117, 21.829], [1.473, 6.313, 19.726], [8.413, 0.654, 19.426], [4.481, 6.118, 22.025], [0.345, 0.874, 22.318], [3.038, 3.979, 19.712], [5.218, 5.805, 18.233], [5.86, 7.727, 19.966], [9.965, 9.638, 19.415], [4.679, 2.68, 19.672], [9.412, 7.868, 23.838], [8.276, 4.226, 19.486], [0.348, 7.87, 22.313], [5.599, 7.868, 22.318], [3.012, 6.118, 23.414], [3.01, 2.62, 23.417], [4.16, 7.868, 23.842], [6.953, 5.767, 19.548], [3.012, 9.617, 23.416], [7.004, 2.619, 21.835], [6.968, 0.869, 23.788], [2.676, 10.005, 19.942], [5.377, 2.373, 14.951], [0.615, 2.498, 18.996], [7.58, 6.299, 17.732], [2.934, 3.823, 14.958], [1.013, 1.598, 16.472], [6.95, 0.057, 16.057], [3.898, 8.502, 14.176], [9.027, 9.277, 12.959], [5.881, 1.137, 15.635], [0.611, 4.085, 16.532], [8.658, 8.15, 15.204], [1.962, 8.021, 15.758], [3.378, 8.657, 15.634], [5.407, 2.252, 13.382], [7.743, 4.379, 8.975], [0.702, 6.434, 11.826], [10.349, 6.835, 17.415], [4.369, 7.966, 16.539], [9.763, 9.561, 11.685], [10.494, 2.726, 16.219], [9.035, 9.46, 14.481], [2.453, 6.381, 18.004]]}, "structure_after_r2SCAN": {"cell_angstrom": [10.5, 10.5, 29.0], "elements": "O O O Si O Si Si Si O O O O O O Si O Si Si O O O O O O Si O Si O O Si Si Si O Si O O O Si Si O O O O O O O O Si O O O Si O Si O O O O O O Si O Si O Si O Si O Si O Si O O O O O O O Hf O O O O O O Hf Hf Hf O Hf O Hf O O Hf O O O O O O O O O O Hf O O Hf O O O O Hf O Hf Hf O O O O Hf O Hf O O Hf O O O Hf Hf O O Hf Hf Hf Hf O Hf Hf O O Hf P O O Be O Be O O O O O O P O Be O O O Be P P O", "tags": "1010001111111110011110001100010101011111001110111010111000000010011100001121121121221222111112221212112112221122111122222121122111112122222122211111111111111111111111", "positions_angstrom": [[7.759, 6.28, 9.991], [4.009, 0.845, 5.753], [3.729, 0.327, 12.681], [4.506, 9.771, 5.868], [3.148, 3.468, 6.22], [2.521, 4.906, 6.817], [3.67, 5.097, 9.768], [9.248, 2.828, 9.332], [4.687, 8.617, 11.62], [10.18, 4.366, 12.67], [0.286, 6.334, 14.411], [0.301, 0.07, 11.162], [2.969, 6.234, 10.653], [8.836, 6.571, 12.439], [5.064, 1.206, 12.265], [4.399, 2.02, 8.113], [7.486, 9.611, 6.059], [3.751, 2.126, 9.703], [1.694, 9.881, 18.312], [2.454, 1.217, 10.14], [7.159, 8.255, 11.489], [7.993, 0.663, 5.918], [10.472, 0.589, 6.302], [8.596, 8.468, 5.645], [6.067, 9.358, 11.265], [6.698, 5.011, 8.095], [9.773, 7.464, 6.201], [3.448, 8.718, 5.157], [9.188, 4.302, 8.33], [3.591, 9.206, 12.624], [3.411, 1.947, 6.815], [10.269, 5.959, 12.948], [0.634, 7.739, 5.311], [1.025, 1.456, 10.924], [2.069, 1.305, 7.474], [2.24, 8.528, 12.098], [2.007, 4.031, 13.87], [8.349, 7.291, 11.108], [0.687, 3.323, 13.384], [7.938, 3.298, 10.075], [2.666, 6.396, 6.109], [0.243, 10.16, 8.698], [9.454, 8.412, 10.402], [3.206, 3.6, 10.11], [1.11, 2.141, 12.382], [9.349, 5.873, 6.128], [5.944, 9.874, 9.745], [1.877, 7.32, 11.064], [1.408, 7.982, 9.665], [8.902, 1.745, 8.196], [4.911, 1.808, 10.783], [9.834, 4.478, 6.842], [5.22, 5.296, 10.176], [1.927, 3.275, 19.932], [0.151, 2.507, 9.997], [1.863, 9.152, 6.997], [10.144, 7.732, 7.778], [6.03, 9.548, 5.286], [9.42, 3.087, 6.036], [0.948, 4.583, 6.99], [9.185, 1.55, 6.596], [3.348, 5.159, 8.174], [6.297, 6.032, 9.232], [7.209, 9.273, 7.622], [2.166, 7.961, 5.882], [10.266, 2.819, 14.692], [0.042, 8.59, 9.102], [9.349, 2.749, 17.06], [1.078, 0.036, 7.358], [4.611, 9.432, 7.465], [5.838, 8.989, 8.42], [5.655, 7.423, 8.808], [6.215, 3.881, 15.187], [3.313, 5.287, 15.774], [1.856, 4.673, 23.694], [5.146, 3.269, 17.696], [3.198, 10.326, 15.769], [4.294, 1.164, 23.744], [9.307, 2.808, 19.14], [0.839, 4.739, 20.2], [1.891, 2.926, 21.737], [8.4, 8.708, 19.201], [1.854, 1.173, 23.69], [7.107, 8.168, 23.695], [0.666, 0.798, 20.239], [5.732, 4.667, 22.221], [0.484, 4.67, 22.218], [8.4, 6.416, 23.318], [0.398, 8.145, 20.105], [6.727, 10.041, 19.254], [3.032, 1.84, 19.766], [4.334, 7.826, 18.533], [9.926, 9.85, 17.324], [4.297, 4.666, 23.745], [5.732, 1.165, 22.222], [9.545, 1.169, 23.746], [6.286, 0.138, 12.215], [1.893, 9.918, 21.736], [10.56, 10.093, 14.713], [9.548, 4.668, 23.744], [8.114, 0.226, 14.856], [3.051, 8.069, 20.019], [9.864, 2.921, 21.928], [3.995, 2.859, 15.253], [5.812, 4.617, 20.167], [8.398, 9.916, 23.32], [9.868, 9.921, 21.931], [4.615, 2.916, 21.931], [8.683, 8.092, 17.188], [7.056, 9.866, 17.256], [7.142, 6.418, 21.735], [9.866, 6.418, 21.925], [4.551, 9.858, 18.806], [5.053, 4.847, 16.638], [5.804, 1.244, 20.078], [1.31, 6.256, 16.19], [8.397, 2.918, 23.321], [4.617, 9.915, 21.928], [7.143, 9.912, 21.738], [7.107, 4.67, 23.691], [1.856, 8.167, 23.688], [1.164, 10.309, 16.389], [1.893, 6.415, 21.732], [1.58, 6.61, 19.633], [8.525, 0.915, 19.351], [4.617, 6.416, 21.928], [0.481, 1.172, 22.221], [3.172, 4.268, 19.615], [5.308, 6.068, 18.159], [5.978, 8.01, 19.88], [10.073, 9.914, 19.332], [4.804, 2.974, 19.571], [9.548, 8.166, 23.741], [8.398, 4.504, 19.4], [0.484, 8.167, 22.216], [5.735, 8.165, 22.221], [3.148, 6.415, 23.317], [3.147, 2.917, 23.32], [4.297, 8.165, 23.745], [7.058, 6.041, 19.456], [3.148, 9.914, 23.319], [7.14, 2.916, 21.738], [7.104, 1.167, 23.691], [2.809, 10.291, 19.841], [5.456, 2.566, 14.899], [0.757, 2.802, 18.91], [7.644, 6.529, 17.605], [3.033, 4.025, 14.913], [1.119, 1.791, 16.442], [7.055, 0.285, 15.991], [3.967, 8.597, 14.096], [9.046, 9.426, 12.904], [5.975, 1.356, 15.616], [0.762, 4.286, 16.477], [8.756, 8.359, 15.157], [2.04, 8.23, 15.684], [3.461, 8.847, 15.544], [5.464, 2.351, 13.335], [7.718, 4.313, 8.939], [0.694, 6.54, 11.756], [10.45, 7.037, 17.366], [4.464, 8.194, 16.459], [9.808, 9.642, 11.652], [10.613, 2.934, 16.211], [9.106, 9.663, 14.416], [2.566, 6.658, 17.919]]}, "run_times": ["melt and quench of 2 cells with the learned potential PET-MAD, 64 runs (166 atoms): 2,256 to 5,092 s each on 4 vCPUs (AMD EPYC, Intel Xeon).", "r²SCAN relaxation, 126 runs (166 atoms): 120 to 810 s each on 16 vCPUs (AMD EPYC, Intel Xeon).", "HSE06 single point, 4 runs (166 atoms): 592 to 668 s each on 16 vCPUs (AMD EPYC, Intel Xeon)."]}